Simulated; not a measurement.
{"formula": "C11H12N2O2", "space_group": "P-1", "property": "band gap", "method": {"name": "HSE06, without phonons or spin–orbit coupling, but for the values that name the coupling", "program": "dft", "known_error": "In our tests on crystals of molecules or rare-gas atoms, HSE06's gap was 2 to 4.6 eV narrower than our G₀W₀'s and 3.8 narrower than one measured band gap, though 0.3 above one edge of absorption."}, "notes": ["HSE06's band edges were sought on its k-mesh, at points where the ground state's bands lie at or near their edges, and where its own levels pointed to a narrower gap. So a place that symmetry doesn't fix is usually taken from those bands, and is only rough.", "Coordinates of k are in the reciprocal axes of the conventional cell."], "values": {"band_gap_eV": 4.43, "gap_type": "indirect", "valence_top_at": "zone-boundary point k = (0.5, 0.5, 0.5)", "conduction_bottom_at": "zone-boundary point k = (0.5, 0, 0)", "least_direct_gap_eV": 4.48, "least_direct_gap_at": "near k = (0.5, 0.13, 0.3)", "band_gap_with_spin_orbit_eV": 4.43}, "structure": {"cell": {"a": 5.756, "b": 7.845, "c": 10.973, "alpha": 71.1, "beta": 86.78, "gamma": 82.37}, "sites": [["C", "2i", 0.0166, 0.0521, 0.1593], ["C", "2i", 0.0167, 0.4698, 0.8054], ["C", "2i", 0.0779, 0.839, 0.4141], ["C", "2i", 0.0985, 0.1912, 0.6564], ["C", "2i", 0.1282, 0.0836, 0.7859], ["C", "2i", 0.1935, 0.077, 0.2301], ["C", "2i", 0.2256, 0.9697, 0.3582], ["C", "2i", 0.2533, 0.3298, 0.587], ["C", "2i", 0.2803, 0.4315, 0.7816], ["C", "2i", 0.3822, 0.248, 0.874], ["C", "2i", 0.4003, 0.5831, 0.7993], ["H", "2i", 0.0124, 0.8632, 0.9399], ["H", "2i", -0.011, 0.498, 0.8967], ["H", "2i", 0.0529, 0.41, 0.272], ["H", "2i", 0.0828, 0.6403, 0.1909], ["H", "2i", 0.0957, 0.7562, 0.5142], ["H", "2i", 0.3068, 0.1803, 0.1847], ["H", "2i", 0.3625, 0.99, 0.4141], ["H", "2i", 0.3234, 0.7128, 0.7334], ["H", "2i", 0.3622, -0.0214, 0.9355], ["H", "2i", 0.3767, 0.5866, 0.8977], ["H", "2i", 0.4133, 0.4351, 0.2221], ["H", "2i", 0.4647, 0.5077, 0.6024], ["O", "2i", 0.3042, 0.3528, 0.4716], ["O", "2i", 0.4691, 0.7647, 0.0456], ["N", "2i", 0.3021, 0.0981, 0.8653], ["N", "2i", 0.338, 0.4282, 0.6505]], "relaxed_in": "r²SCAN+rVV10", "starting_structure": "a measured one from the Crystallography Open Database"}, "ground_state": {"method": "r²SCAN+rVV10", "program": "dft", "energy_above_hull_meV_per_atom": 145, "band_gap_eV": 3.57, "magnetic_order": "none"}, "notes_on_the_results": {"notes": ["Spin–orbit coupling doesn't change the gap in r²SCAN on this structure, and so is taken not to change HSE06's.", "The remaining notes are on the crystal's structure and ground state.", "Its volume ends 7% smaller than in the measured structure from which it began. The calculation leaves out thermal and zero-point expansion."]}, "run_times": {"this_property": ["HSE06 single point with band energies (54 atoms, 18 k-points, bands at 7 k-points): 51 s on 16 vCPUs (Intel Xeon).", "r²SCAN single point, 2 runs (54 atoms): 7 s (24 k-points) and 50 s (96 k-points) on 16 vCPUs (Intel Xeon).", "r²SCAN single point with band energies, 2 runs (54 atoms, 24 k-points): 23 s (bands at 59 k-points) and 25 s (bands at 110 k-points) on 16 vCPUs (Intel Xeon).", "r²SCAN+SOC single point with band energies (54 atoms, 24 k-points, with a search for the band edges over many further k-points): 24 s on 16 vCPUs (Intel Xeon).", "Together these used 48 vCPU-minutes.", "Of these, the runs added for a study of the band edges with spin–orbit coupling (methods run: r²SCAN, r²SCAN+SOC) used 34 vCPU-minutes.", "A calculation may also rest on runs that weren't added for it."]}}